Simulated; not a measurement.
{"formula": "Ca2Pd6SiP", "space_group": "Pmmn", "property": "orbital make-up of the electronic states", "method": {"name": "r²SCAN, with Löwdin's projections of the states", "program": "our DFT code", "known_error": "In our tests on 61 crystals, our DFT code and VASP agreed within 0.05 eV on a centre and 1 point on a share nine times in ten, but another choice of orbitals often changes a share by 10 to 60% of itself, and typically moves a centre by 0.1 eV, or by 0.3 for an early metal's d and 0.7 for a metal's p."}, "notes": ["Our DFT code projects the states on free atoms' orbitals, made orthogonal by Löwdin's method, and our own script averages over energy, so counts and shares are approximate.", "A shell's centre is the mean energy of the middle 80% of its filled states, over all its element's atoms, and its marks are the means around their 10% and 90% points. Its count includes its share of the bonds, so a formally empty shell has one too.", "Energies are from the Fermi level, and states are counted down to −12 eV, or −17 for Si 3p and P 3p. A shell may have gaps between its marks, so its centre is a mean and needn't be a level. Weight in a distant band can pull a mark far out, and the centre too.", "Densities of states are of both spins, and are converged to about 5%, except beside narrow peaks and in dips. Those at the Fermi level are averaged over about 0.1 eV, so beside a steep edge they take in its tail.", "The rest of the states lies in shells that aren't named, such as most elements' outer s, or in no orbital, as between the atoms. Most metals' empty p shells aren't projected on, so their neighbours' counts and shares take in part of that weight.", "The empty d shell of Ca is projected on for the shares, and not for the counts.", "The d shell of Ca is wide enough to take in part of the neighbours' states, so its weight at the Fermi level can be too high."], "structure": {"origin_choice": 2, "cell": {"a": 5.615, "b": 8.675, "c": 7.661}, "sites": [["Ca", "4e", 0.25, 0.5132, 0.2279], ["Pd", "4e", 0.25, 0.0002, 0.6302], ["Pd", "4f", 0.006, 0.25, 0.499], ["Pd", "4f", 0.0074, 0.25, 0.0192], ["Si", "2a", 0.25, 0.25, 0.7637], ["P", "2b", 0.25, 0.75, 0.7463]], "relaxed_in": "r²SCAN", "starting_structure": "a calculated one from the Alexandria database"}, "values": {"filled_shells": {"Pd 4d": {"electrons_per_atom": 9.4, "centre_eV": -3.12, "lower_mark_eV": -4.9, "upper_mark_eV": -1.7}, "Si 3p": {"electrons_per_atom": 3.0, "centre_eV": -3.38, "lower_mark_eV": -5.7, "upper_mark_eV": -0.5}, "P 3p": {"electrons_per_atom": 3.8, "centre_eV": -4.43, "lower_mark_eV": -6.5, "upper_mark_eV": -0.6}}, "states_at_the_fermi_level_per_eV_per_atom": 0.36, "mean_states_per_eV_per_atom_in_ranges_from_the_fermi_level": {"−1.5 to 0 eV": 0.43, "−0.3 to 0 eV": 0.4, "0 to 0.3 eV": 0.36, "0 to 1.5 eV": 0.31}, "shares_at_the_fermi_level_percent": {"Pd 4d": 39, "Si 3p": 16, "P 3p": 14, "Ca 3d": 8, "the rest": 23}, "states_at_the_fermi_level_per_eV_per_atom_of_its_element": {"Ca 3d": 0.15, "Pd 4d": 0.24, "Si 3p": 0.58, "P 3p": 0.5}}, "ground_state": {"method": "r²SCAN", "program": "our DFT code", "energy_above_hull_meV_per_atom": 96, "magnetic_order": "none"}, "notes_on_the_results": {"notes": ["Within 1.5 eV of the Fermi level the density of states, per eV and atom and averaged over about 0.1 eV, is highest (0.76) at the lower end of that range. Within 1.5 eV of the Fermi level it is lowest (0.22) at +0.95 eV."]}, "run_times": {"this_property": ["Our DFT code, r²SCAN single point with density of states, 2 runs (20 atoms, 140 k-points, 864-point k-mesh for the density of states): 88 s to 1.9 min each on 16 vCPUs (Intel Xeon).", "Of these, the runs added for the analysis of the shells (methods run: r²SCAN) used 30 vCPU-minutes.", "Of these, the runs added for the analysis of the Fermi level (methods run: r²SCAN) used 23 vCPU-minutes.", "A calculation may also rest on runs that weren't added for it."]}}